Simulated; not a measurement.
{"formula": "La2PdPtAu", "space_group": "P2_1/m", "property": "Mössbauer parameters", "of": {"nucleus": "197Au"}, "method": {"name": "r²SCAN", "program": "dft", "known_error": "Those of linear gold(I) were 11 to 38% too small, and those of square-planar gold(III) up to 1.9 mm/s off, most of all where the measured one is near zero."}, "notes": ["Spin–orbit coupling is left out, which can move the gradients at and beside Pt and Au. In our tests it moved some heavy elements' by next to nothing, and Bi's in Bi₂Se₃ by over half.", "The line was fitted to shifts from −1.47 to +2.45 mm/s, so one outside that range may be further off."], "structure": {"cell": {"a": 7.399, "b": 4.539, "c": 7.544, "beta": 107.71}, "sites": [["La", "2e", 0.1567, 0.25, 0.3575], ["La", "2e", 0.2949, 0.25, 0.9401], ["Pd", "2e", 0.5406, 0.25, 0.6462], ["Pt", "2e", 0.8837, 0.25, 0.9212], ["Au", "2e", 0.6897, 0.25, 0.3365]], "relaxed_in": "r²SCAN", "starting_structure": "a calculated one from the Alexandria database"}, "values": {"sites": {"Au": {"isomer_shift_mm_per_s": null, "quadrupole_splitting_mm_per_s": -2.46, "Vzz_1e21_V_per_m2": -22.5, "asymmetry": 0.44, "Vzz_axis": "at 52° to its shortest bond (to Pd)"}}}, "ground_state": {"method": "r²SCAN", "program": "dft", "energy_above_hull_meV_per_atom": 99, "magnetic_order": "none"}, "notes_on_the_results": {"notes": ["The parameters are for atoms at rest. Velocities are for the γ ray of 77.3 keV. The splitting has the sign of eQVzz, for the ground level's tabulated quadrupole moment Q of +547 mb (Stone, IAEA, INDC(NDS)-0833, 2021).", "At Au the isomer shift comes out as +6.49 mm/s.", "By Löwdin's projections in the DFT code, Au's d orbitals hold 9.62 electrons, and dxy + dx²−y² − (dxz + dyz)/2 − dz² is −0.02, with z along the axis of Vzz. These counts move charge from anions to cations, so they compare only between sites with like neighbours, and to about 0.03 electron. A positive imbalance makes Vzz more positive, but uneven p orbitals, which aren't counted, often outweigh it.", "The isomer shift is against a source in Pt, from the density at the nucleus by a straight line that is fitted to the measured shifts of 12 sites. It misses those by nearly a fifth of their range, so the shift isn't given as a value."]}, "run_times": {"this_property": ["r²SCAN single point with electric field gradients (10 atoms, 1,584 k-points): 34 s on 16 vCPUs (AMD EPYC).", "r²SCAN single point with electric field gradients on a coarser k-mesh as a check (10 atoms, 864 k-points): 11 min on 4 vCPUs (Intel Xeon).", "r²SCAN single point (10 atoms, 378 k-points): 16 s on 16 vCPUs (AMD EPYC).", "Together these used 59 vCPU-minutes."]}}